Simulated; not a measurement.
{"formula": "Ca4HoO(BO3)3", "space_group": "Cm", "property": "second-order optical susceptibility", "method": {"name": "r²SCAN perturbation theory to third order, for the electrons at low frequency with the ions held", "program": "Our DFT code, with our own scripts for the figures over directions", "known_error": "In our tests on 17 crystals with gaps over 1.5 eV in r²SCAN, a main entry was typically 15% from the one measured with infrared light and at worst 3 times it, in NaNO₂, and small entries were far rougher."}, "notes": ["The response has local fields but no excitons, and keeps r²SCAN's own gap, which is about 5.1 eV on its k-mesh, though a mesh can miss the band edges.", "d is half of χ⁽²⁾, in Voigt's notation with x along a, y along b and z normal to both. Symmetry, and Kleinman's at low frequency, gives the entries that aren't listed, and all change sign in the inverted crystal.", "A powder's d is Kurtz and Perry's root mean square over orientations, which ignores phase matching. The largest d is a size, without its sign.", "The tests that give the known error had no compound of Ho.", "The remaining notes are on the crystal's structure and ground state.", "Ho is calculated as trivalent, with its 4f electrons held in the core, so their moment and levels are left out. Its PAW file is pslibrary's, regenerated with an added f projector that was set by agreement with VASP.", "The gap in r²SCAN is usually too narrow, but the 4f levels that are left out, above all Pr's and Tb's, can really lie inside a wide gap, and make the real one narrower still."], "values": {"powder_d_pm_per_V": 1.45, "largest_d_with_pump_and_harmonic_polarised_alike_pm_per_V": 2.17, "light_polarised_for_that_d": "at θ = 77° from z and φ = 62° from x", "d_pm_per_V": {"d12": 1.79, "d32": 1.13, "d13": -0.87, "d11": -0.68, "d33": -0.64, "d31": -0.59}, "refractive_indices_for_light_polarised": {"at θ = 27° from z and φ = 180° from x": 1.716, "along b": 1.747, "at θ = 63° from z and φ = 0° from x": 1.754}, "miller_ratio_pm_per_V": 0.175}, "structure": {"cell": {"a": 8.05, "b": 15.956, "c": 3.514, "beta": 101.18}, "sites": [["Ca", "4b", 0, 0.1119, 0], ["Ca", "4b", 0.1198, 0.317, 0.324], ["Ho", "2a", 0.3619, 0, 0.6757], ["B", "2a", 0.7306, 0, 0.3717], ["B", "4b", 0.3078, 0.1936, 0.7534], ["O", "2a", 0.1912, 0, 0.0971], ["O", "2a", 0.556, 0, 0.2751], ["O", "4b", 0.1487, 0.1731, 0.5569], ["O", "4b", 0.3172, 0.4253, 0.42], ["O", "4b", 0.331, 0.2679, 0.9529], ["O", "4b", 0.4432, 0.14, 0.7471]], "relaxed_in": "r²SCAN", "starting_structure": "a calculated one from the Open Quantum Materials Database"}, "ground_state": {"method": "r²SCAN", "program": "our DFT code", "energy_above_hull_meV_per_atom": 5, "magnetic_order_without_4f_moments": "none"}, "notes_on_the_results": {"notes": ["Miller's ratio is the powder's d over the cube of the mean linear susceptibility. The run bounds its own numerical error at 0.07 pm/V in an entry of d."]}, "run_times": {"this_property": ["Our DFT code, r²SCAN DFPT Raman tensors and χ⁽²⁾ with their ground state (18 atoms, 20 k-points, 24-point k-mesh for the field's response in a reduced basis): 4.7 min on 16 vCPUs (AMD EPYC)."]}}